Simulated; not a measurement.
{"formula": "Sr2Pd3AuAs4", "space_group": "P-4m2", "property": "orbital make-up of the electronic states", "method": {"name": "r²SCAN, with Löwdin's projections of the states", "program": "our DFT code", "known_error": "In our tests on 61 crystals, our DFT code and VASP agreed within 0.05 eV on a centre and 1 point on a share nine times in ten, but another choice of orbitals often changes a share by 10 to 60% of itself, and typically moves a centre by 0.1 eV, or by 0.3 for an early metal's d and 0.7 for a metal's p."}, "notes": ["Our DFT code projects the states on free atoms' orbitals, made orthogonal by Löwdin's method, and our own script averages over energy, so counts and shares are approximate.", "A shell's centre is the mean energy of the middle 80% of its filled states, over all its element's atoms, and its marks are the means around their 10% and 90% points. Its count includes its share of the bonds, so a formally empty shell has one too.", "Energies are from the Fermi level, and states are counted down to −12 eV, or −17 for As 4s and As 4p. A shell may have gaps between its marks, so its centre is a mean and needn't be a level. Weight in a distant band can pull a mark far out, and the centre too.", "Densities of states are of both spins, and are converged to about 5%, except beside narrow peaks and in dips. Those at the Fermi level are averaged over about 0.1 eV, so beside a steep edge they take in its tail.", "The rest of the states lies in shells that aren't named, such as most elements' outer s, or in no orbital, as between the atoms. Most metals' empty p shells aren't projected on, so their neighbours' counts and shares take in part of that weight.", "The empty d shell of Sr is projected on for the shares, and not for the counts.", "The d shell of Sr is wide enough to take in part of the neighbours' states, so its weight at the Fermi level can be too high.", "These states are calculated without spin–orbit coupling, which would split Au 5d."], "values": {"filled_shells": {"Pd 4d": {"electrons_per_atom": 9.3, "centre_eV": -3.36, "lower_mark_eV": -5.3, "upper_mark_eV": -1.4}, "Au 5d": {"electrons_per_atom": 9.7, "centre_eV": -4.85, "lower_mark_eV": -5.8, "upper_mark_eV": -2.8}, "As 4s": {"electrons_per_atom": 1.7, "centre_eV": -11.2, "lower_mark_eV": -12.4, "upper_mark_eV": -4.5}, "As 4p": {"electrons_per_atom": 3.9, "centre_eV": -3.51, "lower_mark_eV": -6.0, "upper_mark_eV": -0.6}}, "states_at_the_fermi_level_per_eV_per_atom": 0.33, "mean_states_per_eV_per_atom_in_ranges_from_the_fermi_level": {"−1.5 to 0 eV": 0.57, "−0.3 to 0 eV": 0.41, "0 to 0.3 eV": 0.31, "0 to 1.5 eV": 0.31}, "shares_at_the_fermi_level_percent": {"As 4p": 48, "Pd 4d": 24, "Sr 4d": 13, "As 4s": 4, "Au 5d": 4, "the rest": 7}, "states_at_the_fermi_level_per_eV_per_atom_of_its_element": {"Sr 4d": 0.21, "Pd 4d": 0.27, "Au 5d": 0.14, "As 4s": 0.036, "As 4p": 0.4}}, "structure": {"cell": {"a": 4.478, "c": 10.186}, "sites": [["Sr", "2g", 0, 0.5, 0.2521], ["Pd", "1a", 0, 0, 0], ["Pd", "2g", 0, 0.5, 0.6164], ["Au", "1b", 0.5, 0.5, 0], ["As", "1c", 0.5, 0.5, 0.5], ["As", "1d", 0, 0, 0.5], ["As", "2g", 0, 0.5, 0.8609]], "relaxed_in": "r²SCAN", "starting_structure": "a calculated one from the Alexandria database"}, "ground_state": {"method": "r²SCAN", "program": "our DFT code", "energy_above_hull_meV_per_atom": 45, "magnetic_order": "none"}, "notes_on_the_results": {"notes": ["Within 1.5 eV of the Fermi level the density of states, per eV and atom and averaged over about 0.1 eV, is highest (0.73) at −1.20 eV. Within 1.5 eV of the Fermi level it is lowest (0.16) at the upper end of that range."]}, "run_times": {"this_property": ["Our DFT code, r²SCAN single point with density of states, 2 runs (10 atoms, 256 k-points, 1,575-point k-mesh for the density of states): 36 to 40 s each on 16 vCPUs (AMD EPYC).", "Of these, the runs added for the analysis of the shells (methods run: r²SCAN) used 9.6 vCPU-minutes.", "Of these, the runs added for the analysis of the Fermi level (methods run: r²SCAN) used 11 vCPU-minutes.", "A calculation may also rest on runs that weren't added for it."]}}